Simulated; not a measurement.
{"fragment": "CHC", "formula": "C2H", "face": "Ir(211)", "about": "Part of a network of reactions for the thermal atomic layer deposition of Ir on itself. The slab was cut from the crystal at rev-vdW-DF2's lattice (a = 3.859 Å), and is 8.5 Å thick, with its lowest 50% of atoms held. It has (111) terraces three atoms wide, between (100) steps. In rev-vdW-DF2's tests of this slab with Cl, CO and an adatom, a finer k-mesh than the energies' moved an energy of adsorption by up to 0.008 eV (0.4%), a wider cell (where the site was the same) by 0.009 eV (0.5%), and more held layers by 0.02 eV (1.2%), where the percentages are of those energies' mean size.", "method": "Plane-wave PAW DFT. rev-vdW-DF2 made the structures and vibrations, from starts that learned potentials proposed, and r²SCAN+rVV10, optB88-vdW and RPBE are single points on those structures. optB88-vdW is close kin to rev-vdW-DF2, so their agreement shows little, and RPBE has no dispersion, so it binds large fragments too weakly. A star marks what is adsorbed. Each fragment is alone in its cell on a clean face, where a film that grows is crowded and rough. Energies are electronic, with no zero-point energy unless they say so. The slab is Ir72, with its lowest 36 atoms held, in a cell of 1.09 nm² by 25 Å, with a dipole correction. Its k-mesh is 2×2 shifted for structures and 3×3 shifted for energies, which are extrapolated from a Gaussian smearing of 0.2 eV. Each energy had a search for lower electronic states. rev-vdW-DF2's also tested for a magnet, and the other methods have spin only where it found one. Free molecules and solids were relaxed in rev-vdW-DF2 too, in cells and meshes of their own, and each method has one cutoff for them and the slab. Atoms count as bonded within 1.22 times the sum of their covalent radii plus 0.1 Å, and hollows of different stacking aren't told apart. Wavenumbers are with the slab held still, so by the reduced mass the stretch of a bond to one of its atoms is too low, by up to about half where that atom is much the lighter.", "search": "The learned potential PET-MAD relaxed 40 starts, which were made by docking it at random sites. It then tried 16 changes to the lowest. Another learned potential relaxed 96 more starts. DFT relaxed 4 of the proposed structures.", "known_errors": ["Against 9 binding energies of H, O and small molecules on Ru, Rh and Ir, derived from measurements, the mean absolute error was 0.33 eV (29% of the mean size) in rev-vdW-DF2, 0.49 (43%) in r²SCAN+rVV10, 0.33 (29%) in optB88-vdW and 0.29 (25%) in RPBE. In rev-vdW-DF2, all of them were too strong. RPBE's error is mostly that of NH₃ and two alkanes, which it binds too weakly or not at all. In rev-vdW-DF2, 7 differences between them of over 0.2 eV (0.61 on average) were 25% off, and 100% had the right sign. So rev-vdW-DF2 missed our pass mark (0.2 eV and 25%, with differences under 50% off and 85% right in sign). Trends between faces are barely tested. No measured case had a halogen, a precursor or a large ligand, or was on Mo or a compound.", "A random 75 early fragments were searched again, about three times as hard and from another seed. In rev-vdW-DF2 that found a state over 0.1 eV lower (3% of a mean formation energy) in 6 of them, by at most 0.8 eV. The larger ones among them had had about 50 to 65 starts on PET-MAD, where later ones have 112."], "first_starts_that_became_something_else_on_PET-MAD": {"C2* + H*": 1}, "formation_energy_eV": {"reaction": "2 CH4(g) → CHC* + 3.5 H2(g)", "rev-vdW-DF2": 1.49, "r²SCAN+rVV10": 1.58, "optB88-vdW": 1.64, "RPBE": 2.25, "range": "0.76 eV, 44% of their mean size (0.15 eV without RPBE)", "signs": "agree"}, "in_rev-vdW-DF2": {"bonded": "C to 3 Ir; C to 2 Ir", "bonds_to_the_slab_Å": {"C1–Ir(s)": [2.04, 2.05, 2.06], "C2–Ir(s)": [2.13, 2.13]}, "own_bonds_Å": {"C1–C2": 1.45, "C2–H3": 1.1}, "bader_charge_e": -0.51, "bader_charges_e": {"C1": -0.36, "C2": -0.23, "H3": 0.09}, "work_function_eV": {"clean": 5.53, "with_it": 5.34}, "d_band_centre_of_the_bonded_atoms_when_clean_eV": -2.1, "largest_move_of_a_slab_atom_Å": 0.17, "wavenumbers_cm-1": "338 404 426 469 554 720 1024 1103 2990", "poses_and_their_eV_above_it_on_the_structures_mesh": [["C to 3 Ir; C to 2 Ir", 0.0], ["C to 3 Ir; C to 2 Ir", 0.5], ["C to 2 Ir (×2)", 0.61], ["C to 2 Ir; C to 1 Ir", 0.68]], "structure_Å": "C1 0.00 0.00 0.10; C2 -0.73 -0.90 0.97; H3 -0.66 -0.81 2.06; Ir(s) -1.25 0.71 -1.37; Ir(s) 0.94 -1.08 -1.37; Ir(s) 1.22 1.50 -0.55; Ir(s) -2.64 -1.10 0.05; Ir(s) -0.55 -2.81 0.05"}, "run_times": ["a search for a fragment's poses with the learned potential PET-MAD (75 atoms): 132 s on 16 vCPUs (Intel Xeon).", "relaxations with a learned potential, and not DFT (75 atoms): 9 s on one shared H100.", "rev-vdW-DF2 relaxation of a slab, 5 runs (72 to 75 atoms): 37 to 283 s each on 16 vCPUs (AMD EPYC, Intel Xeon).", "rev-vdW-DF2 single point on a slab, with a search for lower electronic states, 3 runs (72 to 75 atoms): 23 to 314 s each on 16 vCPUs (AMD EPYC).", "r²SCAN+rVV10 single point on a slab, with a search for lower electronic states, 2 runs (72 to 75 atoms): 120 to 253 s each on 16 vCPUs (AMD EPYC, Intel Xeon).", "optB88-vdW single point on a slab, with a search for lower electronic states, 2 runs (72 to 75 atoms): 48 to 51 s each on 16 vCPUs (AMD EPYC).", "RPBE single point on a slab, with a search for lower electronic states, 2 runs (72 to 75 atoms): 37 to 47 s each on 16 vCPUs (AMD EPYC).", "rev-vdW-DF2 force constants of an adsorbate by finite differences in the DFT code (75 atoms): 417 s on 16 vCPUs (AMD EPYC)."]}